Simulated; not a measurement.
{"formula": "Cu2ZrSe2S", "space_group": "C2/m", "property": "band gap under pressure", "method": {"name": "r²SCAN, from cells of slightly less and more volume with the shape and atoms relaxed, at 0 K", "program": "dft", "known_error": "In our tests of r²SCAN on nine mostly stiff crystals without moments, the gap's dE/d ln V was on average 1.0 eV from the measured one and its dE/dP 7 meV per GPa, though a soft crystal's error per GPa can be many times that."}, "notes": ["The remaining notes are on the crystal's structure and ground state.", "r²SCAN puts Cu's and Ag's filled d levels too high, so such a compound's gap is typically 0.6 to 1.1 eV too narrow, and can close."], "caution": "Some of these results are doubtful; see the notes after them.", "values": {"gap_slope_with_pressure_meV_per_GPa": -52.8, "gap_slope_with_log_volume_eV": 2.4, "least_direct_gap_slope_with_log_volume_eV": 0.79, "hydrostatic_bulk_modulus_GPa": 45.4}, "structure": {"cell": {"a": 19.306, "b": 3.839, "c": 6.833, "beta": 99.41}, "sites": [["Cu", "4i", 0.0487, 0, 0.1611], ["Cu", "4i", 0.2916, 0, 0.5632], ["Zr", "4i", 0.3537, 0, 0.9669], ["Se", "4i", 0.078, 0, 0.8173], ["Se", "4i", 0.2463, 0, 0.2172], ["S", "4i", 0.4096, 0, 0.6732]], "relaxed_in": "r²SCAN", "starting_structure": "a calculated one from the Open Quantum Materials Database"}, "ground_state": {"method": "r²SCAN", "program": "dft", "energy_above_hull_meV_per_atom": 9, "band_gap_eV": 0.59, "magnetic_order": "none"}, "notes_on_the_results": {"notes": ["With 2% less and more volume (steps of 0.02 in ln V), and the shape and atoms relaxed, the pressure changes by +0.97 and −0.85 GPa, which is a bulk modulus of 45.4 GPa. Each 1% of volume changes a by 0.27%, b by 0.19% and c by 0.61%, and the angles too.", "The r²SCAN gap changes by −47 meV when squeezed and by +49 meV when stretched, so dE/d ln V is 2.40 eV and dE/dP is −52.8 meV per GPa.", "The least direct gap changes by −15 meV when squeezed and by +17 meV when stretched, so its dE/d ln V is 0.79 eV and its dE/dP is −17.3 meV per GPa.", "A slope of under 1 eV in the volume is within the method's error, so even its sign is unsure.", "The remaining notes are on the crystal's structure and ground state.", "The crystal lies 9 meV per atom above another structure of this formula, one from OQMD in space group C2/m too but with its atoms arranged differently."]}, "run_times": {"this_property": ["r²SCAN relaxation in a fixed cell, 7 runs (12 atoms, 160 k-points): from 16 s (3 steps) to 47 s (5 steps) on 16 vCPUs (Intel Xeon), summing to 3.1 min.", "r²SCAN single point with band energies, 3 runs (12 atoms, bands at 47 k-points): from 9 s (135 k-points) to 12 s (96 k-points) on 16 vCPUs, summing to 33 s.", "Together these used 59 vCPU-minutes."]}}